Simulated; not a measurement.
{"formula": "Cs3AcBi2O6", "space_group": "P-3m1", "property": "relaxed structure and formation energy", "method": {"name": "r²SCAN+rVV10", "program": "dft", "known_error": "On compounds with a large volume per atom in our tests, it missed measured formation enthalpies by 0.06 eV per atom and volumes by 1.7% on average."}, "notes": ["A learned potential took the relaxation's first steps, and DFT finished it. No distortion of lower symmetry was looked for, except any that an order of spins or orbitals brings, so the crystal may be unstable against one.", "The values with spin–orbit coupling rest on a further run, with no atom moved. All the others leave it out. In our tests on four compounds of Pb, formation energies lay 0.12 eV per atom below measured enthalpies on average without the coupling, and 0.03 below with it.", "The hull is built from a list of measured and predicted phases of these elements, in the same method. Most of those were relaxed by a learned potential and then loosely by DFT, which in a few left the potential's cell as it was.", "Without spin–orbit coupling, which lowers free atoms of Tl, Pb, Bi and Po, the cohesive energy is too high.", "A label such as Cs1 counts that element's sites, in the structure's order.", "The formation energy is relative to bcc Cs, rhombohedral Bi, fcc Ac and O₂ molecules.", "Our list of phases has no other structure of this formula, so none was compared.", "Actinium has no stable isotope, so this crystal is radioactive.", "Without spin–orbit coupling, a wide gap in r²SCAN+rVV10 of an oxide of Bi is typically within about 10% of the measured edge of absorption."], "structure": {"cell": {"a": 6.536, "c": 7.849}, "sites": [["Cs", "1a", 0, 0, 0], ["Cs", "2d", "1/3", "2/3", 0.3496], ["Bi", "2d", "1/3", "2/3", 0.8179], ["Ac", "1b", 0, 0, 0.5], ["O", "6i", 0.1761, 0.8239, 0.6888]], "relaxed_in": "r²SCAN+rVV10", "before_relaxation": {"source": "a calculated one from the Alexandria database", "space_group": "P-3m1", "cell": {"a": 6.685, "c": 8.057}, "sites": [["Cs", "1a", 0, 0, 0], ["Cs", "2d", "1/3", "2/3", 0.3481], ["Bi", "2d", "1/3", "2/3", 0.8067], ["Ac", "1b", 0, 0, 0.5], ["O", "6i", 0.1741, 0.8259, 0.6843]]}}, "values": {"formation_energy_eV_per_atom": -2.006, "energy_above_hull_meV_per_atom": 0, "cohesive_energy_eV_per_atom": 4.37, "band_gap_eV": 3.21, "gap_is_direct": false, "least_direct_gap_eV": 3.4, "density_g_per_cm3": 6.52, "volume_Å3_per_atom": 24.2, "magnetic_order": "none", "formation_energy_with_spin_orbit_eV_per_atom": -1.954, "band_gap_with_spin_orbit_eV": 3.11, "least_direct_gap_with_spin_orbit_eV": 3.21, "dimensions_of_bonding": 3, "is_polar": false, "nearest_neighbours_Å": {"Bi–O": 2.05, "Ac–O": 2.48, "Cs–O": 3.15}, "neighbours": {"Cs1": "6 O at 3.15 Å", "Cs2": "9 O (3 at 3.20 and 6 at 3.28 Å)", "Bi": "3 O at 2.05 Å [BiO₃ trigonal pyramid]", "Ac": "6 O at 2.48 Å [AcO₆ octahedron]", "O": "1 Bi at 2.05 Å, 1 Ac at 2.48 Å and 4 Cs (1 at 3.15, 1 at 3.20 and 2 at 3.28 Å)"}, "shortest_distances_of_other_pairs_Å": {"Cs–Bi": 3.68, "Cs–Ac": 3.92}, "lowest_mixture_of_other_formulas": [{"formula": "Cs3BiO3", "space_group": "P2_13", "share_of_atoms": 0.525, "formation_energy_eV_per_atom": -1.546, "structure_is_from": "the Materials Project"}, {"formula": "Ac10Bi8O27", "space_group": "P1", "share_of_atoms": 0.375, "formation_energy_eV_per_atom": -2.683, "structure_is_by_analogy": true}, {"formula": "CsBiO2", "space_group": "C2/c", "share_of_atoms": 0.1, "formation_energy_eV_per_atom": -1.507, "structure_is_from": "the Materials Project"}], "energy_above_that_mixture_meV_per_atom": -38}, "notes_on_the_results": {"notes": ["Through its 3 O, Bi shares corners with 3 Ac. Through its 6 O, Ac shares corners with 6 Bi. That count leaves out Cs.", "The relaxed crystal is itself among the listed phases, one from Alexandria.", "No moments survive from a start with parallel spins.", "The band gap is indirect, from L to K. The least direct gap lies at a point near k = (0.16, 0.33, 0.36). Here k is in the reciprocal axes of the conventional cell."]}, "run_times": {"relaxation_and_ground_state": ["The learned potential PET-MAD, first guess at the structure, which DFT may not use (12 atoms): 12 s on 4 vCPUs (AMD EPYC).", "r²SCAN+rVV10 single point, 3 runs (12 atoms): from 9 s (18 k-points) to 70 s (36 k-points, spin-polarised) on 4 vCPUs, summing to 95 s.", "r²SCAN+rVV10 relaxation (12 atoms, 36 k-points, 7 steps): 2.0 min on 4 vCPUs (Intel Xeon).", "r²SCAN+rVV10 single point with band energies, 3 runs (12 atoms, 36 k-points): from 13 s (bands at 55 k-points) to 21 s (bands at 103 k-points) on 16 vCPUs (Intel Xeon), summing to 49 s.", "r²SCAN+rVV10 single point with band energies (12 atoms, 36 k-points, bands at 19 k-points): 13 s on 4 vCPUs (AMD EPYC).", "r²SCAN+rVV10+SOC single point with band energies (12 atoms, 18 k-points, bands at 10 k-points): 22 s on 16 vCPUs (AMD EPYC).", "Together these used 35 vCPU-minutes."]}}